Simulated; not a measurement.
{"formula": "Ba2Mg4Zn3In", "space_group": "P-4m2", "property": "Bader charges", "method": {"name": "r²SCAN, with Bader's analysis of the density", "program": "our DFT code", "known_error": "In our tests on over 100 crystals, our DFT code's and VASP's mean charges of an element differed by 0.01 e in the median, and by about 0.3 e at most, in perchlorates, where our DFT code's match a calculation with all the electrons."}, "notes": ["Sites are numbered by element in the order of the structure's list, and are given only where an element's atoms differ by 0.05 e or more.", "A Bader charge is not an oxidation state: in a salt it's usually smaller, and in an alloy it also counts how the atoms share the space.", "Our own script averages the atoms' charges, and gives any maximum of the density on a bond between two like atoms of a non-metal or metalloid to those atoms.", "Electrons between the atoms, as in an electride, count as an atom's unless the density has a maximum there.", "The remaining notes are on the crystal's structure and ground state.", "r²SCAN can give a metal moments that are too large, or that the real one lacks, and can choose the wrong order."], "caution": "The crystal's structure or ground state is in some doubt; see the notes after the results.", "structure": {"cell": {"a": 4.968, "c": 11.033}, "sites": [["Ba", "2g", 0, 0.5, 0.2555], ["Mg", "1a", 0, 0, 0], ["Mg", "1b", 0.5, 0.5, 0], ["Mg", "2g", 0, 0.5, 0.6359], ["Zn", "1c", 0.5, 0.5, 0.5], ["Zn", "2g", 0, 0.5, 0.8855], ["In", "1d", 0, 0, 0.5]], "relaxed_in": "r²SCAN", "starting_structure": "a calculated one from the Alexandria database"}, "values": {"mean_charges_e": {"Ba": 1.17, "Mg": 1.21, "Zn": -1.82, "In": -1.7}, "charges_of_unlike_sites_e": {"Zn1": -1.17, "Zn2": -2.14}, "mean_basin_volumes_Å3": {"Ba": 30.5, "Mg": 11.2, "Zn": 41.0, "In": 43.4}}, "ground_state": {"method": "r²SCAN", "program": "our DFT code", "energy_above_hull_meV_per_atom": 92, "magnetic_order": "ferromagnetic", "kind_of_order_is_decided_in_this_method": false}, "notes_on_the_results": {"notes": ["The remaining notes are on the crystal's structure and ground state.", "The crystal's relaxation moved far from the starting structure.", "The magnetic order is undecided, since no order with opposed spins was tried."]}, "run_times": {"this_property": ["Our DFT code, r²SCAN single point with Bader charges (10 atoms, 294 k-points, spin-polarised): 99 s on 4 vCPUs (AMD EPYC)."]}}